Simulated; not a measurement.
{"formula": "UPd2Si2", "space_group": "I4/mmm", "property": "altermagnetism and spin splitting", "method": {"name": "r²SCAN", "program": "dft", "known_error": "Its classing of a given order agreed with a second analysis for all 137 antiferromagnets in our tests, so it is as sure as the calculated order and structure."}, "notes": ["These values belong to the calculated collinear order, which may well not be the real one, and another order would have others.", "In the calculated order, spins are opposed in half of the U–U pairs at 4.10 Å and in all at 5.79 Å. The real crystal's pattern can be another.", "The values leave out spin–orbit coupling.", "The remaining notes are on the crystal's structure and ground state.", "A partly filled 5f shell has several states in r²SCAN, and a calculation can end in one that is up to 0.1 eV per atom above the lowest, with another gap and another ranking of the magnetic orders. In our tests, r²SCAN's volumes for metals with moments on uranium ran from 4% too small to 7% too large.", "The moments on uranium are the spins alone, without the orbital moment, which opposes the spin and is usually as large or larger. The real moments on uranium, and their order, may be quite different, and in many such metals they vanish.", "DFT can miss strong correlation in the 5f bands of uranium, so the real states at the Fermi level may be quite different.", "r²SCAN can give a metal moments that are too large, or that the real one lacks, and can choose the wrong order."], "caution": "The crystal's structure or ground state is in some doubt; see the notes after the results.", "values": {"is_altermagnet": false, "largest_spin_moment_within_a_sphere_μB": 2.38}, "measured": ["Measured: ordered moment 1.9 μB (ThCr2Si2 type, for U, 8 K, elastic neutron scattering).", "Measured: ordered moment 2 μB (ThCr2Si2 type, for U)."], "structure": {"cell": {"a": 4.096, "c": 10.255}, "sites": [["U", "2a", 0, 0, 0], ["Pd", "4d", 0, 0.5, 0.25], ["Si", "4e", 0, 0, 0.3862]], "relaxed_in": "r²SCAN", "starting_structure": "a calculated one from the Materials Project"}, "ground_state": {"method": "r²SCAN", "program": "dft", "energy_above_hull_meV_per_atom": 0, "magnetic_order": "antiferromagnetic"}, "notes_on_the_results": {"notes": ["It isn't an altermagnet, since a translation takes one spin's atoms to the other's, which makes the two spins' bands the same at every k-point. None of the orders that were searched is one.", "The remaining notes are on the crystal's structure and ground state.", "In its magnetic order, a distortion strains the crystal by up to 0.7%, which is averaged out in the structure that is given."]}}